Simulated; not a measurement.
{"formula": "Pt2Ag3Au2", "space_group": "C2/m", "property": "Bader charges", "method": {"name": "r²SCAN, with Bader's analysis of the density", "program": "our DFT code", "known_error": "In our tests on over 100 crystals, our DFT code's and VASP's mean charges of an element differed by 0.01 e in the median, and by about 0.3 e at most, in perchlorates, where our DFT code's match a calculation with all the electrons."}, "notes": ["A Bader charge is not an oxidation state: in a salt it's usually smaller, and in an alloy it also counts how the atoms share the space.", "Our own script averages the atoms' charges, and gives any maximum of the density on a bond between two like atoms of a non-metal or metalloid to those atoms.", "Electrons between the atoms, as in an electride, count as an atom's unless the density has a maximum there.", "The values leave out spin–orbit coupling."], "structure": {"cell": {"a": 9.052, "b": 4.098, "c": 6.345, "beta": 97.72}, "sites": [["Pt", "4i", 0.2841, 0, 0.8646], ["Ag", "2a", 0, 0, 0], ["Ag", "4i", 0.1457, 0, 0.4287], ["Au", "4i", 0.4302, 0, 0.2838]], "relaxed_in": "r²SCAN", "starting_structure": "a calculated one from the Alexandria database"}, "values": {"mean_charges_e": {"Pt": -0.24, "Ag": 0.25, "Au": -0.14}, "mean_basin_volumes_Å3": {"Pt": 17.9, "Ag": 15.0, "Au": 17.9}}, "ground_state": {"method": "r²SCAN", "program": "our DFT code", "energy_above_hull_meV_per_atom": 50, "magnetic_order": "none"}, "run_times": {"this_property": ["Our DFT code, r²SCAN single point with Bader charges (7 atoms, 768 k-points): 16 s on 16 vCPUs (AMD EPYC)."]}}